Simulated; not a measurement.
{"material": "amorphous Si₇₅Ca₂₅ oxynitride with 32% N", "family": "silicate glasses and oxynitrides", "design": {"base": "Si", "second": "Ca", "second_percent": 25, "third": null, "third_percent": 0, "fourth": null, "fourth_percent": 0, "nitrogen": 32}, "nominal_atomic_percent": {"Ca": 9.97, "N": 19.24, "O": 40.89, "Si": 29.9}, "method": "One cell of this glass, which learned potentials quenched from the melt and DFT then relaxed. One cell's values scatter about the glass's. Springs kept the hot anions from pairing. So fast a quench leaves more disorder than a real glass has, and the composition may really crystallise or unmix. VASP then calculated the cells in r²SCAN+rVV10 at one k-point, without spin. A cell counts as relaxed if no force is over 0.15 eV/Å. A learned potential proposes how the ions follow a strain or a field, and directions in which it slides are pinned. That can leave one cell's modulus a fifth too high. The moduli are Voigt's averages, an upper bound. Neighbours are counted within 1.32 times the cation's usual distance to its three nearest anions, and their means are over the cations. The mean bond length averages each kind of bond's median. The formation energy is from the elements' crystals and molecules, whose runs had their own cutoff and k-meshes, with no correction. The electrons' responses are plain r²SCAN's. The spectrum is of independent electrons on a finer mesh, with the empty bands raised by HSE06's shift. Tauc's line is fitted where α is 30,000 to 200,000 per cm, and no gap is given where it ends well below the cells' lowest transitions. The index is at 633 nm, from ε∞ in a finite field, with that spectrum's dispersion.", "check_against_measurements": {"summary": "Against measurements on dense films and bulk glasses of oxides and oxynitrides, this method's mean error, and its root-mean-square error in a change, were: density 1% low and 5% (45 cases); Young's modulus 18% low and 21% (29 cases); index 1% high and 3% (34 cases); dielectric constant κ 3% low and 37% (76 cases); Tauc gap 13% low and 23% (31 cases, and 1 with no value). Over amorphous materials of all sorts, they were 1% high and 2% for 50 bond lengths, and 1% high and 13% for 53 coordination numbers. No formation energy or thermal conductivity was compared.", "properties": {"density": {"bar": "met", "least_change_taken_as_resolved": "12%"}, "Young's modulus": {"bar": "missed, with an error in a change of 21% (23% among films), against a bar of 11% and 64% for predicting no change", "least_change_taken_as_resolved": "26%"}, "refractive index": {"bar": "missed, with an error in a change of 4.1% among films, against a bar of 3.5% and 19% for predicting no change", "least_change_taken_as_resolved": "7%"}, "dielectric constant κ": {"bar": "missed, with an error in a change of 37% (45% among films), against a bar of 15% and 90% for predicting no change", "least_change_taken_as_resolved": "45%"}, "Tauc gap": {"bar": "missed, with an error in a change of 23%, against a bar of 9% and 39% for predicting no change", "least_change_taken_as_resolved": "26%"}, "mean bond length": {"bar": "missed, with an error in a change of 2.7% among films, against a bar of 2% and 22% for predicting no change", "least_change_taken_as_resolved": "4%"}, "mean coordination number": {"bar": "missed, with an error in a change of 13% (15% among films), against a bar of 10% and 69% for predicting no change", "least_change_taken_as_resolved": "17%"}}}, "atoms_in_the_cell": {"Ca": 10, "N": 18, "O": 39, "Si": 28}, "density_g_per_cm3": 2.656, "youngs_modulus_gpa": 69.084, "mean_coordination": 4.447, "mean_bond_length_angstrom": 1.923, "formation_energy_ev_per_atom": -2.428, "bulk_modulus_gpa": 69.533, "shear_modulus_gpa": 25.886, "failures": [], "structure_from_the_learned_potential": {"cubic_cell_side_angstrom": 10.901, "positions_angstrom": {"Ca": [[10.569, 8.594, 4.678], [5.074, 3.356, 0.589], [10.487, 2.366, 10.741], [6.078, 5.895, 5.986], [7.424, 9.343, 6.717], [7.204, 0.691, 2.055], [5.36, 9.043, 0.856], [1.063, 5.037, 2.85], [7.354, 2.821, 7.815], [10.021, 2.539, 4.805]], "N": [[4.283, 7.06, 0.47], [0.092, 7.051, 9.264], [1.315, 8.811, 0.058], [6.178, 0.591, 8.111], [3.666, 4.745, 9.69], [7.642, 7.179, 10.209], [10.579, 4.388, 6.519], [9.636, 4.955, 10.718], [0.603, 9.173, 2.454], [2.861, 5.07, 4.466], [5.167, 6.777, 8.65], [9.889, 7.392, 6.625], [7.115, 4.529, 0.738], [10.365, 6.135, 4.294], [2.923, 7.618, 8.883], [4.091, 4.783, 2.099], [2.204, 0.515, 3.174], [3.975, 7.289, 5.972]], "O": [[7.413, 5.092, 8.994], [7.219, 7.246, 7.315], [8.461, 9.306, 4.675], [3.157, 0.312, 7.681], [0.656, 9.147, 8.225], [2.468, 1.748, 5.601], [8.984, 8.991, 8.658], [4.981, 0.292, 2.391], [0.829, 4.301, 9.064], [1.4, 5.427, 0.149], [3.425, 2.739, 8.008], [9.43, 9.087, 0.376], [6.191, 8.288, 4.825], [1.962, 2.776, 0.048], [8.86, 2.269, 1.311], [2.267, 6.984, 2.195], [1.341, 6.686, 6.018], [7.183, 9.912, 10.321], [5.44, 4.117, 4.582], [0.982, 2.893, 3.64], [9.173, 4.542, 2.634], [4.705, 10.462, 9.833], [5.536, 4.174, 7.46], [4.597, 7.282, 3.202], [0.055, 0.288, 1.173], [8.009, 7.048, 3.24], [0.946, 2.087, 7.623], [7.604, 2.503, 5.489], [3.285, 9.394, 1.827], [4.829, 9.261, 7.436], [3.695, 2.616, 3.506], [9.581, 2.733, 8.565], [7.082, 2.961, 2.923], [7.018, 9.32, 2.391], [3.883, 9.61, 4.335], [7.787, 4.942, 4.704], [6.379, 1.464, 10.864], [3.07, 5.173, 7.185], [10.478, 0.398, 3.946]], "Si": [[0.06, 5.589, 10.049], [1.405, 8.196, 9.349], [3.664, 10.542, 2.965], [10.844, 3.412, 7.826], [2.277, 2.021, 3.999], [6.949, 3.514, 4.453], [4.624, 10.714, 8.171], [10.69, 6.014, 5.98], [4.056, 4.225, 8.025], [6.235, 0.304, 9.8], [8.041, 5.392, 10.544], [2.14, 4.16, 10.254], [2.472, 1.723, 7.2], [1.973, 8.468, 1.624], [2.768, 5.977, 5.81], [7.46, 8.531, 3.694], [10.881, 9.562, 0.844], [4.565, 8.165, 4.569], [8.87, 5.75, 3.721], [10.264, 8.059, 8.054], [4.15, 7.786, 7.665], [8.115, 3.629, 1.721], [6.858, 6.632, 8.732], [0.609, 0.029, 2.805], [8.321, 8.728, 10.146], [3.963, 6.512, 9.854], [3.887, 6.416, 1.958], [4.021, 4.208, 3.673]]}}, "structure_relaxed_by_dft": {"cubic_cell_side_angstrom": 10.886, "positions_angstrom": {"Ca": [[10.557, 8.584, 4.687], [5.06, 3.322, 0.626], [10.495, 2.347, 10.748], [6.071, 5.881, 5.986], [7.42, 9.329, 6.69], [7.211, 0.684, 2.046], [5.357, 9.03, 0.849], [1.046, 5.023, 2.825], [7.359, 2.832, 7.829], [10.0, 2.541, 4.779]], "N": [[4.25, 7.068, 0.466], [0.088, 7.045, 9.241], [1.319, 8.796, 0.05], [6.164, 0.594, 8.094], [3.67, 4.738, 9.677], [7.623, 7.181, 10.205], [10.551, 4.376, 6.522], [9.627, 4.972, 10.748], [0.604, 9.159, 2.443], [2.831, 5.059, 4.454], [5.166, 6.776, 8.639], [9.854, 7.383, 6.611], [7.096, 4.525, 0.746], [10.363, 6.12, 4.293], [2.915, 7.604, 8.855], [4.079, 4.778, 2.094], [2.203, 0.511, 3.169], [3.968, 7.277, 5.948]], "O": [[7.429, 5.089, 8.99], [7.214, 7.24, 7.301], [8.46, 9.295, 4.652], [3.142, 0.29, 7.659], [0.646, 9.143, 8.203], [2.442, 1.755, 5.595], [8.961, 8.994, 8.646], [4.988, 0.307, 2.369], [0.818, 4.293, 9.07], [1.415, 5.455, 0.14], [3.428, 2.718, 8.0], [9.421, 9.081, 0.375], [6.2, 8.258, 4.814], [1.96, 2.79, 0.08], [8.851, 2.261, 1.306], [2.26, 6.973, 2.208], [1.335, 6.673, 6.04], [7.17, 9.917, 10.316], [5.425, 4.121, 4.578], [0.97, 2.887, 3.609], [9.165, 4.516, 2.645], [4.685, 10.447, 9.82], [5.545, 4.159, 7.458], [4.602, 7.279, 3.183], [0.064, 0.295, 1.163], [8.009, 7.03, 3.211], [0.941, 2.076, 7.635], [7.594, 2.502, 5.497], [3.289, 9.383, 1.824], [4.833, 9.244, 7.409], [3.689, 2.611, 3.508], [9.566, 2.722, 8.589], [7.068, 2.946, 2.922], [7.01, 9.301, 2.373], [3.911, 9.61, 4.323], [7.769, 4.939, 4.698], [6.368, 1.479, 10.845], [3.091, 5.154, 7.165], [10.456, 0.407, 3.933]], "Si": [[0.055, 5.594, 10.046], [1.403, 8.19, 9.324], [3.672, 10.539, 2.95], [10.821, 3.401, 7.83], [2.266, 2.019, 3.99], [6.933, 3.505, 4.452], [4.619, 10.697, 8.149], [10.669, 6.001, 5.984], [4.061, 4.205, 8.023], [6.22, 0.316, 9.779], [8.027, 5.399, 10.552], [2.147, 4.167, 10.251], [2.462, 1.708, 7.195], [1.98, 8.453, 1.614], [2.757, 5.963, 5.801], [7.459, 8.509, 3.675], [10.875, 9.548, 0.84], [4.57, 8.152, 4.556], [8.866, 5.737, 3.72], [10.238, 8.051, 8.039], [4.147, 7.772, 7.643], [8.102, 3.622, 1.718], [6.858, 6.625, 8.723], [0.612, 0.026, 2.798], [8.302, 8.729, 10.136], [3.956, 6.508, 9.837], [3.877, 6.41, 1.952], [4.006, 4.206, 3.667]]}}, "run_times": ["melt and quench on the learned potential PET-MAD-S 1.6 (with VASP's single points, to correct its pressure), 6 runs (95 to 103 atoms): 7,524 to 8,215 s each on 4 vCPUs (AMD EPYC).", "r²SCAN+rVV10 relaxation in VASP, 6 runs (95 to 103 atoms): 365 to 679 s each on 16 vCPUs (AMD EPYC).", "r²SCAN response to a field in VASP, 4 runs (95 to 103 atoms): 1,269 to 2,662 s each on 16 vCPUs (AMD EPYC, Intel Xeon).", "r²SCAN+rVV10 force constants in VASP, 4 runs (95 to 103 atoms): 347 to 1,013 s each on 16 vCPUs (AMD EPYC, Intel Xeon).", "r²SCAN+rVV10 elastic constants in VASP, 6 runs (95 to 103 atoms): 556 to 1,451 s each on 16 vCPUs (AMD EPYC, Intel Xeon).", "HSE06 levels in VASP, 4 runs (95 to 103 atoms): 133 to 219 s each on 16 vCPUs (AMD EPYC, Intel Xeon).", "r²SCAN optical spectrum in VASP, 4 runs (95 to 103 atoms): 602 to 961 s each on 16 vCPUs (AMD EPYC)."]}